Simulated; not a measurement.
{"formula": "Sc5SeS5", "space_group": "C2/m", "property": "plasma frequency and Fermi velocity", "method": {"name": "r²SCAN", "program": "The DFT code and BoltzTraP2 26.3.1", "known_error": "In our tests on 28 metals, its plasma frequencies missed the measured ones by 13% in the median and were mostly too high, most of all in the magnets Fe and FeSn, at 1.7 and 2.6 times the measured."}, "notes": ["BoltzTraP2 interpolated the bands from 741 irreducible k-points. The sums over the Fermi surface are at 300 K, without spin–orbit coupling. The plasma frequency is Drude's, unscreened. All electrons are taken to have one mean free path λ, which isn't calculated. Correlations that make electrons heavier are left out."], "structure": {"cell": {"a": 11.686, "b": 5.246, "c": 7.414, "beta": 108.2}, "sites": [["Sc", "2a", 0, 0, 0], ["Sc", "4i", 0.3315, 0, 0.6529], ["Sc", "4i", 0.3368, 0, 0.1813], ["Se", "2b", 0, 0.5, 0], ["S", "2d", 0, 0.5, 0.5], ["S", "4i", 0.1654, 0, 0.3316], ["S", "4i", 0.1722, 0, 0.8412]], "relaxed_in": "r²SCAN", "starting_structure": "a calculated one from the Alexandria database"}, "values": {"plasma_frequency_eV": 3.89, "rms_fermi_velocity_1e5_m_per_s": 5.52, "resistivity_times_mean_free_path_1e-16_ohm_m2": 18.8, "lowest_plasma_frequency_eV": 3.07, "highest_plasma_frequency_eV": 4.48, "resistivity_times_mean_free_path_along_best_axis_1e-16_ohm_m2": 15.4, "resistivity_times_mean_free_path_along_worst_axis_1e-16_ohm_m2": 27.2}, "ground_state": {"method": "r²SCAN", "program": "dft", "energy_above_hull_meV_per_atom": 42, "magnetic_order": "none"}, "notes_on_the_results": {"notes": ["The plasma frequency is 4.48 eV along b, 3.98 at 6° from the normal to the ab plane and 3.07 at 6° from a, with a root mean square of 3.89.", "The resistivity times λ is 15.4 × 10⁻¹⁶ Ω m² along b, 17.4 normal to the ab plane and 27.2 along a, with a harmonic mean of 18.8."]}, "run_times": {"this_property": ["r²SCAN single point with band energies, 5 runs (11 atoms, 240 k-points): from 10 s (bands at 112 k-points) to 22 s (bands at 741 k-points) on 16 vCPUs, summing to 68 s.", "BoltzTraP2, band interpolation and Boltzmann transport, 3 runs (11 atoms, 6 bands): from 4 s (112 irreducible k-points) to 5 s (741 irreducible k-points) on 4 vCPUs (Intel Xeon), summing to 14 s.", "Together these used 19 vCPU-minutes."]}}